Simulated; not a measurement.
{"step": "Al(CH3)* → Al* + CH3*", "face": "IrAl(110)", "about": "Part of a network of reactions for the thermal atomic layer deposition of IrAl on itself. The slab was cut from the crystal at rev-vdW-DF2's lattice (a = 3.006 Å), and is 6.5 Å thick, with its lowest 50% of atoms held and Al and Ir outermost. In rev-vdW-DF2 it had the lowest surface energy, by only 1 to 3%, of 8 endings of 5 low-index faces that aren't polar, each in its smallest cell, at chemical potentials midway between those of the film's equilibria with its two neighbouring solids. In rev-vdW-DF2's tests of this slab with Cl, CO and an adatom, a finer k-mesh than the energies' moved an energy of adsorption by up to 0.04 eV (2.2%), a wider cell (where the site was the same) by 0.02 eV (1.0%), and more held layers by 0.08 eV (4.1%), where the percentages are of those energies' mean size.", "method": "Plane-wave PAW DFT in our DFT code. rev-vdW-DF2 made the structures and vibrations, from starts that learned potentials proposed, and r²SCAN+rVV10, optB88-vdW and RPBE are single points on those structures. optB88-vdW is close kin to rev-vdW-DF2, so their agreement shows little, and RPBE has no dispersion, so it binds large fragments too weakly. A star marks what is adsorbed. Each fragment is alone in its cell on a clean face, where a film that grows is crowded and rough. Energies are electronic, with no zero-point energy unless they say so. The slab is Al32Ir32, with its lowest 32 atoms held, in a cell of 1.02 nm² by 25 Å, with a dipole correction. Its k-mesh is 2×2 shifted for structures and 3×3 for energies, which are extrapolated from a Gaussian smearing of 0.2 eV. Each energy had a search for lower electronic states. rev-vdW-DF2's also tested for a magnet, and the other methods have spin only where it found one. Wavenumbers are with the slab held still, so by the reduced mass the stretch of a bond to one of its atoms is too low, by up to about half where that atom is much the lighter. Reactants and products are each at their lowest found, and apart, from runs that aren't among those timed here. Atoms count as bonded within 1.22 times the sum of their covalent radii plus 0.1 Å, and hollows of different stacking aren't told apart.", "search": "The learned potential PET-MAD began 18 scans and 40 guesses with the bonds half made, and refined the lowest, which it also tried at 24 other places. Another learned potential climbed from 32 copies of the lowest tops. DFT tried 4 of the lowest paths, and a lower one may exist. Moves between sites and conformers are taken to be faster than the step. One calculator jumped between all these structures, which is the likely cause of any warning on its trajectory's energy.", "known_errors": ["Against 15 barriers of small molecules on Ru, Rh, Ir and NiAl, derived from measurements (three are those of functionals that match molecular beams, one of them RPBE), the mean absolute error was 0.41 eV (46% of the mean size) in rev-vdW-DF2, 0.50 (55%) in r²SCAN+rVV10, 0.35 (39%) in optB88-vdW and 0.16 (18%) in RPBE. On average rev-vdW-DF2 put the 7 from the gas 0.56 eV (77%) too low, the 5 splittings on the surface 0.29 eV (31%) too low and the 3 recombinations 0.28 eV (22%) too high. In rev-vdW-DF2, 29 differences between them of over 0.2 eV (0.87 on average) were 58% off, and 86% had the right sign. So rev-vdW-DF2 missed our pass mark (0.2 eV and 25%, with differences under 50% off and 85% right in sign). RPBE met it. Trends between faces are barely tested. No measured case had a halogen, a precursor or a large ligand, or was on Mo or a silicide.", "In all 26 whole reactions that were checked against tabulated enthalpies (of metal halides, carbonyls and RuO₄), all four methods put the way from the gaseous precursor to the film too far uphill, by a mean 1.6 to 1.9 eV a molecule (47% to 57% of the mean size). Their spread doesn't show this error, and how it's shared among the steps is unknown.", "A random 162 steps were searched again on PET-MAD alone, about three times as hard and from another seed. In rev-vdW-DF2 its top was over 0.1 eV lower (about 14% of a typical barrier) in 24, and that much higher in 11. Only 10 of the lower ones were converged saddles that lead to the products, and those were at most 0.5 eV lower.", "As a test of the program alone, VASP made r²SCAN+rVV10 single points on the same structures for 1099 steps of smaller fragments without spin. Its barriers differed from our DFT code's by a mean 0.004 eV (0.6% of their mean size), and by at most 0.03."], "outcome": "The top is a saddle that was converged on DFT's forces, with a negative curvature along its mode. DFT relaxations from its two sides gave the structures before and after it. Those could stop at 0.05 eV/Å, so either may be a shelf and no true minimum.", "top_above_the_reactants_eV": {"rev-vdW-DF2": 1.61, "r²SCAN+rVV10": 1.88, "optB88-vdW": 1.64, "RPBE": 1.93, "range": "0.32 eV, 18% of their mean size (0.27 eV without RPBE)"}, "reaction_energy_eV": {"rev-vdW-DF2": 0.83, "r²SCAN+rVV10": 0.93, "optB88-vdW": 0.87, "RPBE": 1.12, "range": "0.29 eV, 31% of their mean size (0.10 eV without RPBE)", "signs": "agree"}, "rates": {"about": "By transition-state theory, at kT/h over the highest in free energy of the top and the two sides, with no tunnelling, diffusion or count of equivalent paths. Where two fragments meet, a constant is per site, and is to be multiplied by both coverages. The adsorbate's atoms vibrate harmonically on a rigid slab, with imaginary modes and those under 50 cm⁻¹ raised to that, which understates the entropy of what is loosely bound.", "°C": [200, 300, 400], "forward": {"rev-vdW-DF2_zero_point_change_to_the_top_eV": -0.02, "rev-vdW-DF2_prefactor_over_the_top_at_300_°C_per_s": "1.5e+12", "log10_rate_constant_per_s": {"rev-vdW-DF2": [-4.8, -1.8, 0.3], "r²SCAN+rVV10": [-7.7, -4.2, -1.7], "optB88-vdW": [-5.1, -2.0, 0.1], "RPBE": [-8.1, -4.6, -2.1], "range": [3.3, 2.8, 2.4], "range_without_RPBE": [2.9, 2.4, 2.0]}}, "backward": {"rev-vdW-DF2_zero_point_change_to_the_top_eV": -0.04, "rev-vdW-DF2_prefactor_over_the_top_at_300_°C_per_s": "4.1e+12", "log10_rate_constant_per_s": {"rev-vdW-DF2": [4.6, 6.0, 7.0], "r²SCAN+rVV10": [2.9, 4.6, 5.8], "optB88-vdW": [4.8, 6.2, 7.2], "RPBE": [4.4, 5.8, 6.9], "range": [1.9, 1.6, 1.4], "range_without_RPBE": [1.9, 1.6, 1.4]}}}, "in_rev-vdW-DF2": {"apart": {"Al(CH3)*": "Al to 2 Al and 2 Ir", "Al*": "Al to 2 Al and 2 Ir", "CH3*": "C to 1 Ir"}, "along_the_path": {"before": {"eV_against_the_top_on_the_structures_mesh": -1.62, "parting_Al1–C2_Å": 1.95, "bonded": "Al to 2 Al and 2 Ir"}, "top": {"eV_against_the_top_on_the_structures_mesh": 0.0, "parting_Al1–C2_Å": 2.67, "bonded": "Al to 1 Ir; C to 1 Ir"}, "after": {"eV_against_the_top_on_the_structures_mesh": -0.03, "parting_Al1–C2_Å": 3.09, "bonded": "Al to 1 Ir; C to 1 Ir"}}, "at_the_top": {"bonds_to_the_slab_Å": {"Al1–Ir(s)": [2.37], "C2–Ir(s)": [2.18]}, "own_bonds_Å": {"C2–H3": 1.11, "C2–H4": 1.1, "C2–H5": 1.11}, "bader_charge_e": 0.66, "bader_charges_e": {"Al1": 0.98, "C2": -0.27, "H3": -0.04, "H4": 0.03, "H5": -0.04}, "work_function_eV": {"clean": 5.22, "with_it": 4.71}, "d_band_centre_of_the_bonded_atoms_when_clean_eV": -1.69, "largest_move_of_a_slab_atom_Å": 0.19, "wavenumbers_cm-1": "65i 43 89 141 167 288 432 687 742 1180 1366 1431 2841 2905 2938", "structure_Å": "Al1 0.00 0.00 2.11; C2 1.55 2.18 2.10; H3 0.57 2.36 2.59; H4 2.17 3.05 2.37; H5 2.04 1.32 2.60; Ir(s) -0.40 -0.58 -0.16; Ir(s) 1.38 1.95 -0.06"}}, "run_times": ["a search for a fragment's poses with the learned potential PET-MAD (69 atoms): 120 s on 16 vCPUs (AMD EPYC).", "a search for a step's saddles with the learned potential PET-MAD (69 atoms): 785 s on 16 vCPUs (AMD EPYC).", "rev-vdW-DF2 search for a saddle and its ends in our DFT code, with the learned potential PET-MAD choosing the steps, 2 runs (69 atoms): 563 to 1,532 s each on 16 vCPUs (AMD EPYC, Intel Xeon).", "rev-vdW-DF2 relaxation of a slab in our DFT code (64 atoms): 18 s on 16 vCPUs (AMD EPYC).", "rev-vdW-DF2 single point on a slab in our DFT code, with a search for lower electronic states, 3 runs (64 to 69 atoms): 13 to 174 s each on 16 vCPUs (AMD EPYC).", "r²SCAN+rVV10 single point on a slab in our DFT code, with a search for lower electronic states, 2 runs (64 to 69 atoms): 79 to 170 s each on 16 vCPUs (AMD EPYC, Intel Xeon).", "optB88-vdW single point on a slab in our DFT code, with a search for lower electronic states, 2 runs (64 to 69 atoms): 30 to 56 s each on 16 vCPUs (AMD EPYC, Intel Xeon).", "RPBE single point on a slab in our DFT code, with a search for lower electronic states, 2 runs (64 to 69 atoms): 19 to 44 s each on 16 vCPUs (AMD EPYC).", "searches for saddles and their ends with a learned potential, and not DFT (69 atoms): 17 s on one shared H100.", "rev-vdW-DF2 force constants of an adsorbate by finite differences in our DFT code (69 atoms): 307 s on 16 vCPUs (AMD EPYC)."]}